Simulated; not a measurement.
{"formula": "CaSnN2", "space_group": "R-3m", "property": "Seebeck coefficient against doping and temperature", "of": {"carriers": "electrons"}, "method": {"name": "Boltzmann equation at a constant relaxation time, on r²SCAN's bands with spin–orbit coupling", "program": "The DFT code and BoltzTraP2 26.3.1", "known_error": "In our only tests with gaps over 1 eV in r²SCAN, on three oxides and TiCoSb, whose gaps reach 2.2 eV, it fell short of all 14 measured coefficients, typically by a third."}, "notes": ["BoltzTraP2 interpolated the bands from 476 k-points that symmetry leaves distinct, and misses further points near the edges by about 2 meV.", "Each mass is that of one parabolic band with as many electrons and the same conductivity or Seebeck coefficient.", "The values without an axis are for grains of all orientations side by side.", "While one sign of carrier conducts, the coefficient depends on how the relaxation time changes with energy, and not on its length. The second set of values has scattering in proportion to the density of states, which in doped crystals missed measurements by more, nearly always falling short, and sometimes had the wrong sign.", "The highest power factor is sought among the dopings of 10¹⁷ to 10²¹ per cm³ that give the coefficient the carriers' own sign, and leave the Fermi level within 0.5 eV of the gap.", "Doping only moves the Fermi level in the static crystal's bands, which is crude at 10²¹ per cm³. Phonon drag and polarons are left out, and whether the crystal can be so doped or so heated isn't calculated.", "The remaining notes are on the crystal's structure and ground state.", "The gap in r²SCAN is typically 20 to 30% too narrow, by our tests."], "caution": "Some of these results are doubtful; see the notes after them.", "values": {"net_doping_per_cm3": [1e+18, 1e+19, 1e+20, 1e+21], "seebeck_coefficient_microvolt_per_K": {"300 K": [-290, -118, -31, null], "600 K": [-381, -193, -62, null], "900 K": [-436, -244, -91, null]}, "seebeck_coefficient_with_scattering_by_density_of_states_microvolt_per_K": {"300 K": [-240, -81, -12, null], "600 K": [-327, -144, -27, null], "900 K": [-378, -188, -43, null]}, "seebeck_coefficient_by_axis_microvolt_per_K": {"a": {"300 K": [-290, -119, -32, null], "600 K": [-381, -194, -62, null], "900 K": [-436, -244, -91, null]}, "c": {"300 K": [-290, -118, -31, null], "600 K": [-380, -192, -61, null], "900 K": [-434, -242, -89, null]}}, "conductivity_over_relaxation_time_1e18_per_ohm_m_s": {"300 K": [0.13, 1.3, 10, null], "600 K": [0.13, 1.2, 10, null], "900 K": [0.12, 1.2, 9.8, null]}, "conductivity_over_relaxation_time_by_axis_1e18_per_ohm_m_s": {"a": {"300 K": [0.14, 1.3, 11, null], "600 K": [0.13, 1.3, 11, null], "900 K": [0.12, 1.2, 10, null]}, "c": {"300 K": [0.12, 1.2, 9.4, null], "600 K": [0.12, 1.1, 9.2, null], "900 K": [0.11, 1.1, 8.8, null]}}, "fermi_level_above_the_conduction_band_bottom_eV": {"300 K": [-0.02, 0.07, 0.33, null], "600 K": [-0.1, 0.04, 0.32, null], "900 K": [-0.2, 0.0, 0.31, null]}, "conductivity_mass_in_electron_masses": {"300 K": [0.21, 0.22, 0.27, null], "600 K": [0.22, 0.23, 0.28, null], "900 K": [0.24, 0.24, 0.29, null]}, "seebeck_mass_in_electron_masses": {"300 K": [0.2, 0.21, 0.22, null], "600 K": [0.21, 0.21, 0.23, null], "900 K": [0.21, 0.21, 0.23, null]}, "highest_power_factor_over_relaxation_time_1e10_W_per_m_K2_s": {"300 K": 1.8, "600 K": 4.9, "900 K": 8.8}, "doping_at_that_power_factor_per_cm3": {"300 K": 8e+18, "600 K": 2e+19, "900 K": 4e+19}, "seebeck_coefficient_at_that_power_factor_microvolt_per_K": {"300 K": -130, "600 K": -137, "900 K": -138}, "gap_of_these_bands_eV": 2.16}, "structure": {"cell": {"a": 3.308, "c": 16.536}, "sites": [["Ca", "3a", 0, 0, 0], ["Sn", "3b", 0, 0, 0.5], ["N", "6c", 0, 0, 0.2393]], "relaxed_in": "r²SCAN", "starting_structure": "a calculated one from the Alexandria database"}, "ground_state": {"method": "r²SCAN", "program": "dft", "energy_above_hull_meV_per_atom": 0, "magnetic_order": "none"}, "notes_on_the_results": {"notes": ["The bands have a gap of 2.16 eV, against a gap of 2.16 eV without spin–orbit coupling.", "Within 0.3 eV of their bottom, the conduction bands have minima at Γ (one valley).", "A null Seebeck coefficient at one doping is where the Fermi level would lie over 0.5 eV beyond the gap, which wasn't calculated."]}, "run_times": {"this_property": ["r²SCAN+SOC single point with band energies (4 atoms, 196 k-points, bands at 98 k-points): 17 s on 4 vCPUs (Intel Xeon).", "r²SCAN+SOC single point with band energies, 2 runs (4 atoms, 196 k-points): 9 s (bands at 176 k-points) and 12 s (bands at 230 k-points) on 16 vCPUs (Intel Xeon).", "BoltzTraP2, band interpolation and Boltzmann transport (4 atoms, 6 bands, 476 irreducible k-points): 14 s on 4 vCPUs (AMD EPYC).", "BoltzTraP2, band interpolation and search for valleys (4 atoms, 6 bands, 476 irreducible k-points): 10 s on 4 vCPUs (AMD EPYC).", "Together these used 8.3 vCPU-minutes."]}}